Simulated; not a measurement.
{"material": "Fm-3m ScAs(100) on Pm-3m NiAl(110)", "family": "joints between two conductors", "design": {"substrate": "NiAl", "film": "ScAs", "fit": 1}, "method": "One abrupt interface between two stoichiometric slabs in vacuum, at 0 K, with the film strained to the substrate. Indices are on the axes of each space group's standard setting. Each crystal was relaxed beforehand in r²SCAN+rVV10 in VASP. The learned potential PET-MAD ranked its faces and endings, and with D3 chose the arrangement, and but for magnetic metals and some other magnets set the film's thinning and inner displacements and each slab's far face, which DFT holds as they are. r²SCAN+rVV10 in our DFT code (PAW, 480 eV, dipole correction) relaxed up to 6 Å on each side of the interface, and the same atoms of each slab alone, for up to three pairs of endings. The values are those of the pair with the highest work of separation less the cost of its two cuts, which is the potential's less what the bare slabs gain in DFT.", "check_against_measurements": {"summary": "The works were compared with published values for 30 pairs. The 6 pairs of solid elements, whose values rest on estimated surface energies, were 0.27 J/m² off (root mean square), but the 24 of a metal on a carbide, nitride or boride, mostly measured as liquid drops and then raised by 28% (the median by which the solid metals' calculated surface energies exceed their liquids' measured surface tensions), were 1.3 J/m² too high on average, and their differences hardly beat predicting none (1.15 against 1.26 J/m²). The work functions of 41 faces, nearly all of elements, were 0.31 eV off, and 0.11 eV too low on average. Works between other compounds, and the distance, are unchecked. About a fifth of the library was added after this comparison: most of its magnets, ordered alloys and semimetals, every crystal of over 24 atoms, and those with Pr, Nd or a noble gas.", "properties": {"work of separation": {"bar": "missed, with an error in a change of 1.18 J/m², against a bar of 0.45 and 1.44 for predicting no change", "least_change_taken_as_resolved": "1.45 J/m²"}, "contact potential": {"bar": "missed, with an error in a change of 0.41 eV, against a bar of 0.30 and 0.82 for predicting no change", "least_change_taken_as_resolved": "0.45 eV"}}}, "warnings": ["Nothing tests how far the two crystals would react in time, or whether this interface could be grown. Other faces, endings or oxygen contents can give very different values."], "caution": "Some of these results are doubtful; see the notes after them.", "substrate": {"formula": "NiAl", "space_group": "Pm-3m", "lattice_lengths_A": [2.857, 2.857, 2.857], "face": "(110)", "cells_in_the_ending": 1, "outer_planes_before_relaxing": "NiAl, NiAl at 2.0 Å", "on_the_relaxed_bare_face": "each element's outermost atom lies at a depth of 0.0 Å for Al and 0.2 Å for Ni", "bare_work_function_eV": 4.9}, "film": {"formula": "ScAs", "space_group": "Fm-3m", "lattice_lengths_A": [5.47, 5.47, 5.47], "face": "(100)", "cells_in_the_ending": 1, "outer_planes_before_relaxing": "ScAs, ScAs at 2.7 Å", "on_the_relaxed_bare_face": "each element's outermost atom lies at a depth of 0.0 Å for As and 0.2 Å for Sc", "note": "The lattice lengths are the unstrained crystal's, and the bare levels the strained film's.", "bare_work_function_eV": 4.33}, "fit": "3 cells of ScAs(100) on 4 of NiAl(110), with [001] along [001], in 46.2 Å² and 78 atoms; the film is strained by +4.5% and −1.5% in the plane and −0.4% along its normal", "values": {"work_of_separation_J_per_m2": 1.74, "shortest_distance_across_A": 2.33, "contact_potential_eV": -0.57}, "standard_errors": {}, "definitions": {"work_of_separation_J_per_m2": "The energy to part the interface into two relaxed slabs, with the film still strained.", "shortest_distance_across_A": "The shortest distance between an atom of the substrate and one of the film.", "contact_potential_eV": "The film's work function less the substrate's, on the bare faces that join."}, "search": ["the learned potential PET-MAD, with D3's dispersion, relaxed 32 placings, and has a work of separation of 1.84 J/m² for this one", "NiAl ends, before relaxing and in one cell of its face, in NiAl, NiAl at 2.0 Å", "ScAs ends, before relaxing and in one cell of its face, in ScAs, ScAs at 2.7 Å"], "other_endings": [], "bonding": "shortest distance across 2.33 Å (As–Ni, the film's atom first); contacts within 1.17 times their covalent radii and 0.7 Å of both atoms' shortest: As–Ni 6.5 per nm² at 2.33–2.57 Å, Sc–Ni 6.5 per nm² at 2.60–2.86 Å, As–Al 8.7 per nm² at 2.77 Å, Sc–Al 8.7 per nm² at 3.02–3.03 Å", "structure": {"cell_A": [[-5.714, 0.0, 0.0], [-2.857, -8.082, 0.0], [0.0, 0.0, 38.4]], "symbols": "Ni Al Ni Al Ni Al Ni Al Ni Al Ni Al Ni Al Ni Al Ni Al Ni Al Ni Al Ni Al Ni Al Ni Al Ni Al Ni Al Ni Al Ni Al Ni Al Ni Al Ni Al Ni Al Ni Al Ni Al Sc As Sc As Sc As Sc As Sc As Sc As Sc As Sc As Sc As Sc As Sc As Sc As Sc As Sc As Sc As", "substrate_atoms": 48, "positions_from_the_learned_potential_A": [[-5.71, -2.02, 7.62], [-4.29, -4.04, 7.48], [-5.72, -4.04, 9.6], [-4.29, -2.02, 9.54], [-5.71, -2.02, 11.56], [-4.29, -4.04, 11.57], [-5.71, -4.04, 13.55], [-4.29, -2.01, 13.58], [-5.71, -2.0, 15.59], [-4.34, -4.04, 15.55], [-5.71, -4.04, 17.74], [-4.25, -2.05, 17.61], [-2.86, -2.02, 7.62], [-1.43, -4.04, 7.48], [-2.86, -4.04, 9.6], [-1.43, -2.02, 9.54], [-2.86, -2.02, 11.56], [-1.43, -4.04, 11.57], [-2.86, -4.04, 13.57], [-1.42, -2.01, 13.58], [-2.86, -2.01, 15.59], [-7.09, -4.04, 15.55], [-2.86, -4.04, 17.33], [-1.46, -2.05, 17.6], [-5.71, -6.06, 7.62], [-4.29, -8.08, 7.48], [-2.86, -0.0, 9.6], [-4.29, -6.06, 9.54], [-5.71, -6.06, 11.56], [-1.43, -0.0, 11.57], [-2.86, -0.01, 13.6], [-4.29, -6.07, 13.58], [-5.71, -6.08, 15.59], [-4.29, -8.08, 15.63], [-5.72, -8.04, 17.66], [-4.25, -6.03, 17.6], [-2.86, -6.06, 7.62], [-7.14, -8.08, 7.48], [-0.0, -0.0, 9.6], [-7.14, -6.06, 9.54], [-2.86, -6.06, 11.56], [-4.29, -0.0, 11.57], [-2.86, -8.06, 13.6], [-7.14, -6.07, 13.58], [-2.86, -6.06, 15.59], [-7.14, -8.08, 15.64], [-5.71, -0.03, 17.66], [-7.18, -6.02, 17.6], [-5.72, -1.33, 30.74], [-2.86, -1.34, 30.92], [-2.86, -1.34, 28.14], [-5.72, -1.34, 28.12], [-5.72, -1.34, 25.41], [-2.86, -1.34, 25.41], [-2.87, -1.35, 22.7], [-5.72, -1.33, 22.74], [-5.73, -1.37, 20.15], [-2.87, -1.28, 19.84], [-2.87, -4.03, 30.74], [-5.72, -4.03, 30.92], [-5.72, -4.03, 28.14], [-2.87, -4.03, 28.12], [-2.86, -4.03, 25.41], [-5.72, -4.03, 25.41], [-5.72, -4.03, 22.72], [-2.87, -4.03, 22.65], [-2.87, -4.03, 19.89], [-5.73, -4.03, 20.08], [-5.72, -6.72, 30.74], [-2.86, -6.72, 30.92], [-2.86, -6.73, 28.14], [-5.72, -6.73, 28.12], [-5.72, -6.73, 25.41], [-2.86, -6.73, 25.41], [-2.87, -6.72, 22.7], [-5.72, -6.74, 22.74], [-5.73, -6.69, 20.15], [-2.87, -6.78, 19.84]], "relaxed_positions_A": [[-5.71, -2.02, 7.62], [-4.29, -4.04, 7.48], [-5.72, -4.04, 9.6], [-4.29, -2.02, 9.54], [-5.71, -2.02, 11.56], [-4.29, -4.04, 11.57], [-5.72, -4.04, 13.55], [-4.29, -2.01, 13.6], [-5.71, -2.01, 15.62], [-4.34, -4.04, 15.59], [-5.72, -4.04, 17.81], [-4.26, -2.05, 17.64], [-2.86, -2.02, 7.62], [-1.43, -4.04, 7.48], [-2.86, -4.04, 9.6], [-1.43, -2.02, 9.54], [-2.86, -2.02, 11.56], [-1.43, -4.04, 11.57], [-2.86, -4.04, 13.6], [-1.43, -2.01, 13.6], [-2.86, -2.0, 15.63], [-7.09, -4.04, 15.59], [-2.86, -4.04, 17.4], [-1.45, -2.05, 17.64], [-5.71, -6.06, 7.62], [-4.29, -8.08, 7.48], [-2.86, -0.0, 9.6], [-4.29, -6.06, 9.54], [-5.71, -6.06, 11.56], [-1.43, 0.0, 11.57], [-2.86, -0.02, 13.61], [-4.29, -6.07, 13.6], [-5.71, -6.07, 15.62], [-4.29, -8.08, 15.66], [-5.72, -8.06, 17.7], [-4.27, -6.03, 17.64], [-2.86, -6.06, 7.62], [-7.14, -8.08, 7.48], [-0.0, -0.0, 9.6], [-7.14, -6.06, 9.54], [-2.86, -6.06, 11.56], [-4.29, 0.0, 11.57], [-2.86, -8.06, 13.61], [-7.14, -6.07, 13.6], [-2.86, -6.07, 15.63], [-7.14, -8.08, 15.66], [-5.71, -0.01, 17.7], [-7.17, -6.03, 17.64], [-5.72, -1.34, 30.83], [-2.86, -1.34, 31.01], [-2.86, -1.34, 28.23], [-5.72, -1.34, 28.21], [-5.72, -1.34, 25.5], [-2.86, -1.34, 25.5], [-2.86, -1.35, 22.8], [-5.72, -1.33, 22.82], [-5.72, -1.38, 20.21], [-2.86, -1.28, 19.9], [-2.86, -4.03, 30.83], [-5.72, -4.03, 31.01], [-5.72, -4.03, 28.23], [-2.87, -4.03, 28.21], [-2.86, -4.04, 25.5], [-5.72, -4.04, 25.5], [-5.72, -4.04, 22.81], [-2.86, -4.04, 22.74], [-2.86, -4.04, 20.0], [-5.72, -4.04, 20.14], [-5.72, -6.72, 30.83], [-2.86, -6.73, 31.01], [-2.86, -6.73, 28.23], [-5.72, -6.73, 28.21], [-5.72, -6.73, 25.5], [-2.86, -6.73, 25.5], [-2.86, -6.72, 22.8], [-5.72, -6.74, 22.82], [-5.72, -6.69, 20.21], [-2.86, -6.79, 19.9]], "largest_force_eV_per_A": 0.012}, "notes_on_the_results": {"warnings": ["ScAs has few states at its Fermi level, which its faces, strain or doping can therefore move, and it's calculated without spin–orbit coupling."]}, "run_times": ["structure search with the learned potential PET-MAD and D3 (78 atoms): 79 s on 16 vCPUs (Intel Xeon).", "r²SCAN+rVV10 relaxation of a slab in our DFT code, 3 runs (30 to 78 atoms): 23 to 107 s each on 16 vCPUs (AMD EPYC, Intel Xeon).", "r²SCAN+rVV10 single point of a slab in our DFT code (78 atoms): 169 s on 60 vCPUs (AMD EPYC).", "r²SCAN+rVV10 single point of a slab in our DFT code, 2 runs (30 to 48 atoms): 63 to 73 s each on 16 vCPUs (AMD EPYC, Intel Xeon)."]}